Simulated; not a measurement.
{"formula": "SnV4S8", "space_group": "F-43m", "property": "surface energy and band edges", "of": {"face": "(1 0 0)", "termination": "2 S, with 2 S at 0.17 Å and 2 V at 0.30 Å beneath it as cut"}, "method": {"name": "r²SCAN on a slab, with HSE06 for the band edges that are marked so", "program": "dft", "known_error": "Magnets with a gap are untested, and on ten faces of other crystals ionisation energies were on average 0.8 eV too low in r²SCAN and 0.4 eV off in HSE06, and up to 1.7 and 1.1 too low."}, "notes": ["Those differ slightly, which adds to the error of any difference between the runs, and can by itself fail a check.", "The slab was started in the crystal's magnetic order, and no other was tried at the face.", "The moments are sizes, for each element's outermost atoms, however deep those lie. Each is within a sphere whose radius is about 0.4 of its atom's shortest bond, so a change in that bond at the face changes the value by that alone.", "The cut breaks 8.1 V–S (2.56 Å) bonds per nm², for the two new faces together.", "The slab's atoms weren't shaken in DFT, so any distortion that orders the orbitals at the face may have been missed. In our tests with a U on six faces whose ions have a choice of orbitals, shaking lowered two surface energies, by 12 and 23%.", "The slab is bare and stoichiometric. A learned potential (PET-OMat) chose its cut and starting positions, from which r²SCAN relaxed it, with its middle held. A reconstruction may have been missed.", "The values leave out spin–orbit coupling.", "The remaining notes are on the crystal's structure and ground state.", "r²SCAN can choose the wrong magnetic order, or give one to a crystal that really has none."], "caution": "Some of these results are doubtful; see the notes after them.", "values": {"surface_energy_J_per_m2": 0.35, "ionisation_energy_eV": 5.42, "electron_affinity_eV": 5.17, "ionisation_energy_hse06_eV": 6.11, "electron_affinity_hse06_eV": 4.9, "gap_at_face_eV": 0.24, "tensile_surface_stress_averaged_over_directions_N_per_m": 1.2, "outer_atoms_move_out_from_slab_middle_A": {"S": 0.03}, "moment_within_spheres_of_topmost_atoms_μB": {"V": 1.38}, "their_moment_within_spheres_in_the_crystal_μB": {"V": 1.45}}, "structure": {"cell": {"a": 9.986}, "sites": [["Sn", "4a", 0, 0, 0], ["V", "16e", 0.3924, 0.3924, 0.3924], ["S", "16e", 0.1396, 0.1396, 0.1396], ["S", "16e", 0.6236, 0.6236, 0.6236]], "relaxed_in": "r²SCAN", "starting_structure": "a calculated one, made by putting other elements into a structure from the Materials Project or the Crystallography Open Database and relaxing it with the learned potential PET-OMat", "slab": {"atoms": 78, "thickness_A": 30.3, "surface_cell": {"a": 7.02, "b": 7.02, "gamma": 90.0}}}, "ground_state": {"method": "r²SCAN", "program": "dft", "energy_above_hull_meV_per_atom": 12, "magnetic_order": "antiferromagnetic"}, "notes_on_the_results": {"notes": ["In HSE06 the crystal and the slab may have their open shells in different states, so its band edges are less sure.", "The remaining notes are on the crystal's structure and ground state.", "In its magnetic order, a distortion strains the crystal by up to 1.1% and shifts atoms by up to 0.04 Å, which is averaged out in the structure that is given.", "Calculated moments can open a gap as narrow as this crystal's in one that is really a metal, as r²SCAN's do in TaSe₂, though a real gap may also be wider."]}, "run_times": {"this_property": ["The learned potential PET-OMat, first guess at the structure, which DFT may not use (26 atoms): 9 s on 4 vCPUs (AMD EPYC).", "The learned potential PET-OMat, screening and relaxations of candidate slabs, 4 runs: from 64 s (at most 96 atoms, 1 face) to 3.8 min (at most 200 atoms, 2 faces) on 16 vCPUs (AMD EPYC), summing to 10 min.", "r²SCAN relaxation in a fixed cell, 5 runs (spin-polarised, cell with vacuum): from 89 s (52 atoms, 16 k-points, 6 steps) to 12 min (130 atoms, 9 k-points, 6 steps) on 16 vCPUs (Intel Xeon), summing to 27 min.", "r²SCAN single point, 12 runs (spin-polarised): from 19 s (26 atoms, 60 k-points) to 11 min (130 atoms, 9 k-points, cell with vacuum) on 16 vCPUs (Intel Xeon), summing to 27 min.", "r²SCAN single point with band energies, 3 runs (spin-polarised, cell with vacuum): from 2.8 min (78 atoms, 16 k-points, bands at 10 k-points) to 17 min (130 atoms, 9 k-points, bands at 10 k-points) on 16 vCPUs (Intel Xeon), summing to 26 min.", "r²SCAN single point with band energies, 2 runs (26 atoms, bands at 1 k-point, spin-polarised): 36 s (18 k-points) and 45 s (32 k-points) on 4 vCPUs (Intel Xeon).", "HSE06 single point with band energies (26 atoms, 18 k-points, bands at 4 k-points, spin-polarised): 9.0 min on 16 vCPUs (Intel Xeon).", "PBEsol+U single point, 3 runs (26 atoms, 4 k-points, spin-polarised): 20 to 33 s each on 4 vCPUs (AMD EPYC), summing to 75 s.", "PBEsol+U search for the lowest filling of the orbitals (26 atoms, 4 k-points, spin-polarised, light settings): 6.8 min on 4 vCPUs (AMD EPYC).", "PBEsol+U single point (26 atoms, 4 k-points, spin-polarised): 18 s on 4 vCPUs (AMD EPYC).", "HSE06 single point with band energies (26 atoms, 18 k-points, bands at 4 k-points, spin-polarised): 2.6 min on 16 vCPUs (Intel Xeon).", "HSE06 single point, 3 runs (spin-polarised, cell with vacuum): from 22 min (52 atoms, 9 k-points) to 30 min (52 atoms, 6 k-points) on 16 vCPUs (Intel Xeon), summing to 76 min.", "r²SCAN relaxation in a fixed cell (52 atoms, 12 k-points, spin-polarised, cell with vacuum, 6 steps): 25 min on 16 vCPUs (Intel Xeon).", "Together these used 55 vCPU-hours.", "These runs were for 3 cuts of its faces together."]}}